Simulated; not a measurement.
{"formula": "LuH3", "space_group": "P-3c1", "property": "electric field gradients and quadrupole couplings", "method": {"name": "r²SCAN", "program": "dft", "known_error": "In our tests on 74 crystals, 83 quadrupole couplings of various elements lay typically 10% from the measured ones, and within 25% four times in five, though small ones can be far off."}, "notes": ["The gradients are for atoms at rest. Vzz is the tensor's principal value of largest size. A coupling is the size of eQVzz/h, for the isotope's tabulated quadrupole moment Q (Stone, IAEA, INDC(NDS)-0833, 2021). A site's number counts its element's sites in the structure's order.", "Spin–orbit coupling is left out, which can move the gradients at and beside Lu. In our tests it moved some heavy elements' by next to nothing, and Bi's in Bi₂Se₃ by over half.", "Our tests had no ²H."], "caution": "Some of these results are doubtful; see the notes after them.", "values": {"sites": {"Lu": {"Vzz_1e21_V_per_m2": 8.86, "asymmetry": 0.23, "isotope": "175Lu", "quadrupole_coupling_size_MHz": 748, "highest_NQR_line_MHz": 159}, "H1": {"Vzz_1e21_V_per_m2": -0.68, "asymmetry": 0.0, "Vzz_axis": "along c", "isotope": "2H", "quadrupole_coupling_size_MHz": 0.047, "highest_NQR_line_MHz": 0.035}, "H2": {"Vzz_1e21_V_per_m2": -0.64, "asymmetry": 0.0, "Vzz_axis": "along c", "isotope": "2H", "quadrupole_coupling_size_MHz": 0.044, "highest_NQR_line_MHz": 0.033}, "H3": {"Vzz_1e21_V_per_m2": -0.27, "asymmetry": 0.81, "Vzz_axis": "at 67° to the line to its nearest atom, an H", "isotope": "2H", "quadrupole_coupling_size_MHz": 0.018, "highest_NQR_line_MHz": 0.018}}}, "structure": {"cell": {"a": 6.101, "c": 6.387}, "sites": [["Lu", "6f", 0.3381, 0, 0.25], ["H", "2a", 0, 0, 0.25], ["H", "4d", "1/3", "2/3", 0.1883], ["H", "12g", 0.0345, 0.3546, 0.9104]], "relaxed_in": "r²SCAN", "starting_structure": "a calculated one from the Materials Project"}, "ground_state": {"method": "r²SCAN", "program": "dft", "energy_above_hull_meV_per_atom": 0, "magnetic_order": "none"}, "notes_on_the_results": {"notes": ["At Lu, a coarser mesh of k-points may change the gradient by up to a quarter, or by 0.04 × 10²¹ V/m² where it is small.", "Where the asymmetry is near 1, Vzz's sign and axis say little.", "The remaining notes are on the crystal's structure and ground state.", "The ground state's bands, in r²SCAN, touch or overlap only slightly, and that functional can close a real gap."]}, "run_times": {"this_property": ["r²SCAN single point with electric field gradients, 2 runs (24 atoms): 8 s (486 k-points) and 13 s (1,080 k-points) on 16 vCPUs (AMD EPYC)."]}}